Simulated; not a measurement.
{"formula": "C13H19F2NO5", "space_group": "P-1", "property": "refractive index and optical absorption", "method": {"name": "r²SCAN+rVV10 by independent particles, moved to HSE06's gap, without excitons, local fields, phonons or spin–orbit coupling", "program": "dft", "known_error": "In our tests on three crystals of molecules or rare-gas atoms the refractive index was 6 to 9% too high, partly because their relaxed cells are denser than the measured ones."}, "notes": ["Local fields, which are strong in a molecule or a molecular ion, would lower the index most along its bonds, and can halve the birefringence, though they hardly changed a carbonate's.", "The onsets rest on HSE06's gap, which is too narrow in such crystals, and leave out excitons, which lower a real edge and so take back much of that error, or reverse it. In our two tests, that gap lay 0.3 and 0.4 eV above the measured edge of absorption.", "The remaining notes are on the crystal's structure and ground state.", "In a crystal of molecules, the gap in r²SCAN+rVV10 was typically 35 to 45% narrower than by G₀W₀ in our tests."], "caution": "Some of these results are doubtful; see the notes after them.", "structure": {"cell": {"a": 5.677, "b": 9.784, "c": 12.951, "alpha": 91.79, "beta": 94.58, "gamma": 94.93}, "sites": [["C", "2i", 0.0101, 0.2388, 0.263], ["C", "2i", 0.0681, 0.7599, 0.6266], ["C", "2i", 0.1463, 0.2375, 0.4523], ["C", "2i", 0.201, 0.207, 0.99], ["C", "2i", 0.2044, 0.6377, 0.6002], ["C", "2i", 0.2099, 0.0983, 0.9057], ["C", "2i", 0.2425, 0.8869, 0.6147], ["C", "2i", 0.2312, 0.6769, 0.2694], ["C", "2i", 0.3444, 0.823, 0.287], ["C", "2i", 0.4071, 0.5761, 0.2465], ["C", "2i", 0.4539, 0.8897, 0.1933], ["C", "2i", 0.4463, 0.5424, 0.1401], ["C", "2i", 0.4703, 0.4807, 0.6735], ["H", "2i", 0.0921, 0.2383, 0.5311], ["H", "2i", 0.0344, 0.0642, 0.8695], ["H", "2i", 0.1408, 0.7757, 0.7957], ["H", "2i", 0.0842, 0.1662, 0.0467], ["H", "2i", 0.1179, 0.3329, 0.2476], ["H", "2i", 0.1169, 0.1526, 0.2522], ["H", "2i", 0.1303, 0.2992, 0.9593], ["H", "2i", 0.0892, 0.6759, 0.2074], ["H", "2i", 0.1565, 0.9793, 0.632], ["H", "2i", 0.153, 0.6532, 0.3419], ["H", "2i", 0.2338, 0.1442, 0.4392], ["H", "2i", 0.2743, 0.3262, 0.4459], ["H", "2i", 0.2783, 0.6006, 0.7576], ["H", "2i", 0.2969, 0.8911, 0.5358], ["H", "2i", 0.2989, 0.0111, 0.9344], ["H", "2i", 0.3491, 0.5706, -0.0021], ["H", "2i", 0.3755, 0.2339, 0.0303], ["H", "2i", 0.4015, 0.8854, 0.6681], ["H", "2i", 0.5033, 0.4549, 0.5942], ["O", "2i", 0.2351, 0.6023, 0.5116], ["O", "2i", 0.3084, 0.5988, 0.0699], ["O", "2i", 0.3548, 0.9718, 0.1418], ["O", "2i", 0.3384, 0.1558, 0.8207], ["O", "2i", 0.4015, 0.5351, 0.8845], ["N", "2i", 0.3094, 0.574, 0.6839], ["F", "2i", 0.1761, 0.9048, 0.3164], ["F", "2i", 0.4857, 0.1728, 0.632]], "relaxed_in": "r²SCAN+rVV10", "starting_structure": "a measured one from the Crystallography Open Database"}, "values": {"refractive_index_at_long_wavelengths": 1.6, "electronic_permittivity": 2.57, "refractive_index_at_589_nm": 1.63, "refractive_index_at_589_nm_by_polarisation": {"at 45° from b": 1.49, "at 45° from c": 1.61, "another way at 45° from c": 1.78}, "birefringence_at_long_wavelengths": 0.238, "birefringence_at_589_nm": 0.283, "abbe_number": 26, "onset_of_direct_absorption_at_1_per_μm_eV": 4.27, "onset_above_band_gap_eV": 0.03, "onset_of_direct_absorption_at_10_per_μm_eV": 4.27, "direct_absorption_at_589_nm_per_μm": 0, "efficiency_of_an_ideal_solar_cell_0.5_μm_thick_by_direct_absorption_percent": 0.0}, "ground_state": {"method": "r²SCAN+rVV10", "program": "dft", "energy_above_hull_meV_per_atom": 190, "magnetic_order": "none"}, "notes_on_the_results": {"notes": ["Every transition is moved up by 0.87 eV, which makes the least direct gap 4.27 eV, as in HSE06. The band gap in HSE06 is 4.24 eV, and without phonons nothing is absorbed between the two.", "The transition across r²SCAN+rVV10's least direct gap, at Γ, is allowed: its Kane energy 2|p|²/m is 1.33 eV, as a mean over polarisations.", "Some polarisation reaches 1 per μm at 4.27 eV, but from 5.10 to 5.29 eV none does, and only at 6.54 eV do they all. The first polarisation lies at 31° from c and the last at 22° from c, 44° apart. In between, the strongest absorption falls back to 0.00 per μm, at 5.19 eV.", "Up to 11 eV, the mean ε₂, smoothed by 0.1 eV, has 8 peaks, of which the lowest in energy and the most prominent are 2.8 at 4.4 eV, 1.1 at 6.6 eV, 0.89 at 7.3 eV and 1.0 at 8.5 eV.", "A weaker band lies below the main absorption, and the onset at 1 per μm may be either's.", "The remaining notes are on the crystal's structure and ground state.", "Its volume ends 7% smaller than in the measured structure from which it began. The calculation leaves out thermal and zero-point expansion."]}, "run_times": {"this_property": ["HSE06 single point with band energies (80 atoms, 8 k-points, bands at 4 k-points): 72 s on 32 vCPUs (Intel Xeon).", "r²SCAN+rVV10 single point with independent-particle optics (80 atoms, 30 k-points, 301 bands, k·p interpolation between the k-points): 2.1 min on 16 vCPUs (Intel Xeon).", "r²SCAN+rVV10 single point with independent-particle optics (80 atoms, 30 k-points, 1 k-point for the optics, 109 empty bands): 45 s on 16 vCPUs (AMD EPYC).", "Together these used 83 vCPU-minutes."]}}